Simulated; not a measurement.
{"formula": "BaSrCa2Pd", "space_group": "P4/mmm", "property": "plasma frequency and Fermi velocity", "method": {"name": "r²SCAN", "program": "The DFT code and BoltzTraP2 26.3.1", "known_error": "In our tests on 28 metals, its plasma frequencies missed the measured ones by 13% in the median and were mostly too high, most of all in the magnets Fe and FeSn, at 1.7 and 2.6 times the measured."}, "notes": ["BoltzTraP2 interpolated the bands from 624 irreducible k-points. The sums over the Fermi surface are at 300 K, without spin–orbit coupling. The plasma frequency is Drude's, unscreened. All electrons are taken to have one mean free path λ, which isn't calculated. Correlations that make electrons heavier are left out.", "These are the figures of the magnetic order that is given, and can change much with that order.", "The remaining notes are on the crystal's structure and ground state.", "r²SCAN can give a metal moments that are too large, or that the real one lacks, and can choose the wrong order."], "structure": {"cell": {"a": 5.86, "c": 6.052}, "sites": [["Ba", "1a", 0, 0, 0], ["Sr", "1c", 0.5, 0.5, 0], ["Ca", "2e", 0, 0.5, 0.5], ["Pd", "1d", 0.5, 0.5, 0.5]], "relaxed_in": "r²SCAN", "starting_structure": "a calculated one from the Alexandria database"}, "values": {"plasma_frequency_eV": 2.84, "rms_fermi_velocity_1e5_m_per_s": 4.34, "resistivity_times_mean_free_path_1e-16_ohm_m2": 27.9, "lowest_plasma_frequency_eV": 2.73, "highest_plasma_frequency_eV": 2.89, "resistivity_times_mean_free_path_along_best_axis_1e-16_ohm_m2": 27.7, "resistivity_times_mean_free_path_along_worst_axis_1e-16_ohm_m2": 28.4, "spin_polarisation_of_current_percent": -24}, "ground_state": {"method": "r²SCAN", "program": "dft", "energy_above_hull_meV_per_atom": 42, "magnetic_order": "ferromagnetic"}, "notes_on_the_results": {"notes": ["The plasma frequency is 2.89 eV in the ab plane and 2.73 along c, with a root mean square of 2.84.", "The resistivity times λ is 27.7 × 10⁻¹⁶ Ω m² in the ab plane and 28.4 along c, with a harmonic mean of 27.9.", "The mean plasma frequency is 1.75 eV for the majority spin and 2.24 eV for the minority spin, which add in squares. In these sums the two spins have 0.19 and 0.49 states per eV and atom, with root-mean-square velocities of 5.06 and 4.03 × 10⁵ m/s. With one relaxation time, the current's spin polarisation is 24%, in favour of the minority spin."]}, "run_times": {"this_property": ["r²SCAN single point with band energies (5 atoms, 432 k-points, bands at 48 k-points, spin-polarised): 56 s on 4 vCPUs (Intel Xeon).", "r²SCAN single point with band energies, 6 runs (5 atoms, 432 k-points, spin-polarised): from 14 s to 51 s (both of those: bands at 320 k-points) on 16 vCPUs, summing to 2.9 min.", "BoltzTraP2, band interpolation and Boltzmann transport, 4 runs (5 atoms, 10 bands): from 5 s (48 irreducible k-points) to 7 s (624 irreducible k-points) on 4 vCPUs (AMD EPYC), summing to 23 s.", "Together these used 52 vCPU-minutes."]}}